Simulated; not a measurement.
{"formula": "Co2RhGa4", "space_group": "I4/mmm", "property": "relaxed structure and formation energy", "method": {"name": "r²SCAN", "program": "dft", "known_error": "On magnetic metals in our tests, it missed measured formation enthalpies by 0.08 eV per atom and volumes by 2% on average. Its competing phases and elements may have used any of our builds. Put on one zero, their energies agreed within 0.13 meV per atom in nine of ten, but about one magnetic run in fifty ended in another state."}, "notes": ["A learned potential took the relaxation's first steps, and DFT finished it. No distortion of lower symmetry was looked for, except any that an order of spins or orbitals brings, so the crystal may be unstable against one.", "The hull is built from a list of measured and predicted phases of these elements, in the same method. Most of those were relaxed by a learned potential and then loosely by DFT, which in a few left the potential's cell as it was.", "In our tests the cohesive energies of 22 transition metals missed by 0.4 eV per atom on average, and a compound carries its elements' errors in proportion.", "The states at the Fermi level are averaged over about 0.1 eV.", "The formation energy is relative to ferromagnetic fcc Co (lower in r²SCAN than its usual form), fcc Rh and α-Ga.", "Our list of phases has no other structure of this formula, so none was compared.", "r²SCAN puts the magnetic metals Cr, Fe and Co too low in energy beside many of their compounds, so one that has been made can seem unstable, most of all where that element is among its competing phases. In our tests, the formation energies of CoSb, Co₂P, Zr₂Co, HfCo₂, FeGe, FeSi and Cr₃Si lay about 0.1 to 0.2 eV per atom above measured ones, but those of Pt's alloys with Cr or Fe (CrPt₃, FePt, FePt₃ and Fe₃Pt) lay about as far below.", "r²SCAN can give a metal moments that are too large, or that the real one lacks, and can choose the wrong order."], "values": {"formation_energy_eV_per_atom": -0.296, "energy_above_hull_meV_per_atom": 64, "cohesive_energy_eV_per_atom": 4.05, "band_gap_eV": 0.0, "states_at_fermi_level_per_eV_per_atom": 0.37, "unenhanced_sommerfeld_coefficient_mJ_per_K2_per_mol_of_atoms": 0.86, "density_g_per_cm3": 8.58, "volume_Å3_per_atom": 13.81, "magnetic_order": "antiferromagnetic", "kind_of_order_is_decided_in_this_method": true, "net_moment_μB_per_formula_unit": 0.0, "dimensions_of_bonding": 3, "is_polar": false, "nearest_neighbours_Å": {"Co–Ga": 2.5, "Rh–Ga": 2.5}, "neighbours": {"Co": "8 Ga at 2.50 Å, 2 Co at 2.83 Å and 2 Rh at 2.92 Å [distorted cuboctahedron]", "Rh": "8 Ga at 2.50 Å and 4 Co at 2.92 Å [distorted cuboctahedron]", "Ga": "4 Co at 2.50 Å, 2 Rh at 2.50 Å and 6 Ga (2 at 2.83 and 4 at 2.92 Å)"}, "lowest_mixture_of_other_formulas": [{"formula": "CoGa", "space_group": "Pm-3m", "share_of_atoms": 0.476, "formation_energy_eV_per_atom": -0.189, "structure_is_from": "the Materials Project"}, {"formula": "Rh3Ga5", "space_group": "P-1", "share_of_atoms": 0.381, "formation_energy_eV_per_atom": -0.633, "structure_is_from": "the Materials Project"}, {"formula": "CoGa2", "space_group": "P4/mmm", "share_of_atoms": 0.143, "formation_energy_eV_per_atom": -0.204, "structure_is_by_analogy": true}], "energy_above_that_mixture_meV_per_atom": 64}, "structure": {"cell": {"a": 5.849, "c": 5.654}, "sites": [["Co", "4c", 0, 0.5, 0], ["Rh", "2a", 0, 0, 0], ["Ga", "8f", 0.25, 0.25, 0.25]], "relaxed_in": "r²SCAN", "before_relaxation": {"source": "a calculated one from the Alexandria database", "space_group": "I4/mmm", "cell": {"a": 5.879, "c": 5.731}, "sites": [["Co", "4c", 0, 0.5, 0], ["Rh", "2a", 0, 0, 0], ["Ga", "8f", 0.25, 0.25, 0.25]]}}, "run_times": {"relaxation_and_ground_state": ["The learned potential PET-OMat, first guess at the structure, which DFT may not use (7 atoms): 10 s on 4 vCPUs (AMD EPYC).", "r²SCAN single point, 7 runs: from 7 s (7 atoms, 5×5×5 k-mesh, spin-polarised) to 19 s (14 atoms, 256 k-points, spin-polarised, light settings) on 4 vCPUs (AMD EPYC), summing to 90 s.", "r²SCAN single point, 6 runs (spin-polarised): from 9 s (7 atoms, 864 k-points) to 32 s (14 atoms, 256 k-points, light settings) on 16 vCPUs, summing to 2.1 min.", "r²SCAN relaxation, 3 runs (spin-polarised): from 6 s (7 atoms, 8×8×8 k-mesh, 4 steps) to 11 s (14 atoms, 200 k-points, 5 steps) on 16 vCPUs (AMD EPYC), summing to 28 s.", "r²SCAN single point with band energies (7 atoms, 864 k-points, bands at 376 k-points, spin-polarised): 14 s on 16 vCPUs (AMD EPYC).", "Together these used 52 vCPU-minutes."]}}